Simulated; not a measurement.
{"formula": "Sr2NpPuO6", "space_group": "P2_1/c", "property": "magnetic ground state among collinear orders", "method": {"name": "r²SCAN", "program": "dft", "known_error": "On compounds of Ce, Yb and the actinides in our tests, it told rightly whether a magnet has a net moment or is an antiferromagnet in 29 of 41, and gave moments to 30 of 43 that have no magnetic order."}, "notes": ["The moments are spins alone, and a site's is that within a sphere whose radius is about 0.4 of its atom's shortest bond.", "A label such as O1 counts that element's sites, in the structure's order.", "The values with spin–orbit coupling rest on a further run, with no atom moved and the spins started along c. All the others leave it out. A small change in an actinide's spin doesn't show that the coupling matters little.", "A partly filled 5f shell has several states in r²SCAN, and a calculation can end in one that is up to 0.1 eV per atom above the lowest, with another gap and another ranking of the magnetic orders.", "The moments on neptunium and plutonium are the spins alone, without the orbital moment, which opposes the spin and is usually as large or larger. The real moments on neptunium and plutonium, and their order, may be quite different, or they may vanish.", "r²SCAN puts the filled 5f levels of neptunium and plutonium too high and the empty ones too low, so the real gap may be much wider than r²SCAN's, as it was by 1.5 to 2 eV in our tests of three dioxides."], "caution": "Some of these results are doubtful; see the notes after them.", "structure": {"cell": {"a": 5.984, "b": 6.153, "c": 10.464, "beta": 125.05}, "sites": [["Sr", "4e", 0.2406, 0.0471, 0.7527], ["Np", "2a", 0, 0, 0], ["Pu", "2d", 0.5, 0, 0.5], ["O", "4e", 0.1427, 0.204, 0.4401], ["O", "4e", 0.2478, 0.7008, 0.4472], ["O", "4e", 0.3548, 0.0455, 0.2495]], "relaxed_in": "r²SCAN", "starting_structure": "a calculated one from the Alexandria database"}, "values": {"magnetic_order": "ferromagnetic", "kind_of_order_is_decided_in_this_method": true, "net_moment_μB_per_formula_unit": 7.0, "magnetisation_T": 0.52, "site_moments_μB": {"Np": 2.56, "Pu": 3.62, "O1": -0.03, "O2": -0.03}, "with_spin_orbit": {"sizes_of_spin_moments_μB": {"Np": 2.43, "Pu": 3.45}, "net_spin_moment_μB_per_formula_unit": 6.71}, "without_it_on_the_same_k_points": {"sizes_of_spin_moments_μB": {"Np": 2.56, "Pu": 3.62}, "net_spin_moment_μB_per_formula_unit": 7.0}, "list_of_orders": [{"order": "parallel spins", "energy_meV_per_magnetic_atom": 0}, {"order": "spins opposed in 1/6 of the Np–Pu pairs at 4.29 Å and none of the Np–Np pairs at 5.98 Å", "energy_meV_per_magnetic_atom": 2.9}, {"order": "spins opposed in 1/3 of the Np–Pu pairs at 4.29 Å and none of the Np–Np pairs at 5.98 Å", "energy_meV_per_magnetic_atom": 4.8}, {"order": "Np opposed to Pu (spins opposed in all of the Np–Pu pairs at 4.29 Å and none of the Np–Np pairs at 5.98 Å)", "energy_meV_per_magnetic_atom": 26}]}, "ground_state": {"method": "r²SCAN", "program": "dft", "energy_above_hull_meV_per_atom": 9}, "notes_on_the_results": {"notes": ["By their coarse meshes of k-points, the list's energies can be several meV off.", "The pairs that O bridges at over 140° are Np–O–Pu at 4.29 Å (144 to 148°).", "This is the lowest state found from 21 collinear starts. The list's distances and energies, per Np or Pu atom, are from rougher runs with fewer k-points, on the structure relaxed from parallel spins. With the full k-points, and relaxed only where that promised a gain, the best other state of short period (spins opposed in 1/3 of the Np–Pu pairs at 4.29 Å and none of Np–Np at 5.98 Å) lies 4.8 meV per Np or Pu atom higher. An order that turns over less often, as with two layers up and two down, or unevenly, as with one spin in four, lies closer to parallel spins, at +2.9 meV per Np or Pu atom with the full k-points, but isn't counted as the best other state. The list leaves out further states, from +5.7 up."]}}